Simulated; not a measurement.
{"formula": "ScMg2Zn6", "space_group": "P6/mmm", "property": "orbital make-up of the electronic states", "method": {"name": "r²SCAN, with Löwdin's projections of the states", "program": "our DFT code", "known_error": "In our tests on 61 crystals, our DFT code and VASP agreed within 0.05 eV on a centre and 1 point on a share nine times in ten, but another choice of orbitals often changes a share by 10 to 60% of itself, and typically moves a centre by 0.1 eV, or by 0.3 for an early metal's d and 0.7 for a metal's p."}, "notes": ["Our DFT code projects the states on free atoms' orbitals, made orthogonal by Löwdin's method, and our own script averages over energy, so counts and shares are approximate.", "A shell's centre is the mean energy of the middle 80% of its filled states, over all its element's atoms, and its marks are the means around their 10% and 90% points. Its count includes its share of the bonds, so a formally empty shell has one too.", "In our tests against measurement (in arXiv:1505.05245 and arXiv:2007.11150), r²SCAN put the d states of Zn and Cd 1.6 to 3.2 eV too high.", "Energies are from the Fermi level, and states are counted down to −17 eV. A shell may have gaps between its marks, so its centre is a mean and needn't be a level. Weight in a distant band can pull a mark far out, and the centre too.", "Densities of states are of both spins, and are converged to about 5%, except beside narrow peaks and in dips. Those at the Fermi level are averaged over about 0.1 eV, so beside a steep edge they take in its tail.", "The d shell of Sc is wide enough to take in part of the neighbours' states, so its weight in the filled states and at the Fermi level can be too high."], "caution": "Some of these results are doubtful; see the notes after them.", "structure": {"cell": {"a": 7.532, "c": 3.061}, "sites": [["Sc", "1a", 0, 0, 0], ["Mg", "2c", "1/3", "2/3", 0], ["Zn", "6k", 0.3336, 0, 0.5]], "relaxed_in": "r²SCAN", "starting_structure": "a calculated one from the Alexandria database"}, "values": {"filled_shells": {"Sc 3d": {"electrons_per_atom": 2.3, "centre_eV": -1.86, "lower_mark_eV": -5.6, "upper_mark_eV": -0.2}, "Zn 3d": {"electrons_per_atom": 10.0, "centre_eV": -7.65, "lower_mark_eV": -8.1, "upper_mark_eV": -7.2}}, "states_at_the_fermi_level_per_eV_per_atom": 0.48, "mean_states_per_eV_per_atom_in_ranges_from_the_fermi_level": {"−1.5 to 0 eV": 0.35, "−0.3 to 0 eV": 0.36, "0 to 0.3 eV": 0.51, "0 to 1.5 eV": 0.39}, "shares_at_the_fermi_level_percent": {"Sc 3d": 36, "Zn 3d": 2, "the rest": 63}, "states_at_the_fermi_level_per_eV_per_atom_of_its_element": {"Sc 3d": 1.55, "Zn 3d": 0.011}}, "ground_state": {"method": "r²SCAN", "program": "our DFT code", "energy_above_hull_meV_per_atom": 60, "magnetic_order": "none"}, "notes_on_the_results": {"notes": ["Within 1.5 eV of the Fermi level the density of states, per eV and atom and averaged over about 0.1 eV, is highest (0.55) at +0.35 eV. It stays above half of that from −0.53 to +0.83 eV. Within 1.5 eV of the Fermi level it is lowest (0.25) at −0.60 eV.", "The rest of the states lies in shells that aren't named, such as most elements' outer s, or in no orbital, as between the atoms. At the Fermi level it is so large that the named shells are a poor description. Most metals' empty p shells aren't projected on, so their neighbours' counts and shares take in part of that weight."]}, "run_times": {"this_property": ["Our DFT code, r²SCAN single point with density of states (9 atoms, 432 k-points, 2,100-point k-mesh for the density of states): 19 s on 16 vCPUs (Intel Xeon)."]}}